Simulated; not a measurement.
{"formula": "Bi2NiCoO6", "space_group": "P2_1/c", "property": "Bader charges", "method": {"name": "r²SCAN+U (U = 2.4 eV on Ni and 2.3 eV on Co), with Bader's analysis of the density", "program": "our DFT code", "known_error": "In our tests on over 100 crystals, our DFT code's and VASP's mean charges of an element differed by 0.01 e in the median, and by about 0.3 e at most, in perchlorates, where our DFT code's match a calculation with all the electrons."}, "notes": ["A Bader charge is not an oxidation state: in a salt it's usually smaller, and in an alloy it also counts how the atoms share the space.", "Our own script averages the atoms' charges, and gives any maximum of the density on a bond between two like atoms of a non-metal or metalloid to those atoms.", "Electrons between the atoms, as in an electride, count as an atom's unless the density has a maximum there.", "The values leave out spin–orbit coupling.", "The remaining notes are on the crystal's structure and ground state.", "r²SCAN+U can choose the wrong magnetic order, or give one to a crystal that really has none."], "caution": "The crystal's structure or ground state is in some doubt; see the notes after the results.", "values": {"mean_charges_e": {"Bi": 2.07, "Ni": 1.33, "Co": 1.53, "O": -1.17}, "mean_basin_volumes_Å3": {"Bi": 15.4, "Ni": 8.4, "Co": 7.1, "O": 11.1}}, "structure": {"cell": {"a": 5.3, "b": 5.612, "c": 9.226, "beta": 124.72}, "sites": [["Bi", "4e", 0.2361, 0.0607, 0.7473], ["Ni", "2a", 0, 0, 0], ["Co", "2d", 0.5, 0, 0.5], ["O", "4e", 0.1561, 0.1846, 0.4573], ["O", "4e", 0.2672, 0.7078, 0.45], ["O", "4e", 0.3592, 0.0349, 0.2583]], "relaxed_in": "r²SCAN+U (U = 2.4 eV on Ni and 2.3 eV on Co)", "starting_structure": "a calculated one from the Alexandria database"}, "ground_state": {"method": "r²SCAN+U", "program": "our DFT code", "energy_above_hull_meV_per_atom": 61, "magnetic_order": "ferromagnetic"}, "notes_on_the_results": {"notes": ["The remaining notes are on the crystal's structure and ground state.", "The crystal comes out as a metal with its U, which suits insulators: a U favours moments, and an order of charges or orbitals that would open a gap can be missed."]}, "run_times": {"this_property": ["Our DFT code, r²SCAN+U single point with Bader charges (20 atoms, 420 k-points, spin-polarised): 2.2 min on 16 vCPUs (AMD EPYC)."]}}